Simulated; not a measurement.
{"formula": "CaInF5", "space_group": "C2/c", "property": "spin–orbit splittings at the band edges", "method": {"name": "r²SCAN with spin–orbit coupling", "program": "dft", "known_error": "In our tests on 11 semiconductors with no atom heavier than tellurium, r²SCAN's split-off energies were typically 5% under the measured ones (in Carrier and Wei, arXiv:cond-mat/0403409), while its gaps are usually too narrow, and its spin splittings have had only one test against measurement (Sakano et al., arXiv:1205.3005)."}, "notes": ["The bands, and so the gap, were made self-consistent with spin–orbit coupling, with no atom moved.", "The crystal has an inversion, which with time reversal keeps every level twofold, so no band's spins are split.", "The remaining notes are on the crystal's structure and ground state.", "The gap of a halide in r²SCAN is typically 25 to 35% too narrow, by our tests."], "values": {"r²SCAN_gap_without_the_coupling_eV": 5.95, "r²SCAN_gap_with_the_coupling_eV": 5.95, "valence_top_at": "Γ", "conduction_bottom_at": "Γ", "valence_spin_splitting_meV": 0, "valence_spin_splitting_coefficient_α_eV_Å": 0, "conduction_spin_splitting_meV": 0, "conduction_spin_splitting_coefficient_α_eV_Å": 0}, "structure": {"cell": {"a": 9.325, "b": 6.735, "c": 7.945, "beta": 115.2}, "sites": [["Ca", "4e", 0, 0.4613, 0.25], ["In", "4a", 0, 0, 0], ["F", "4e", 0, 0.1044, 0.25], ["F", "8f", 0.0122, 0.3052, 0.9661], ["F", "8f", 0.2397, 0.025, 0.6255]], "relaxed_in": "r²SCAN", "starting_structure": "a calculated one, made by putting other elements into a structure from the Materials Project or the Crystallography Open Database and relaxing it with the learned potential PET-OMat"}, "ground_state": {"method": "r²SCAN", "program": "dft", "energy_above_hull_meV_per_atom": 32, "magnetic_order": "none"}, "notes_on_the_results": {"notes": ["Without the coupling, neither edge is a threefold level that lies clear of the other bands, so no split-off energy is given."]}, "run_times": {"this_property": ["r²SCAN+SOC single point with band energies (14 atoms, 48 k-points, with a search for the band edges over many further k-points): 12 s on 16 vCPUs (AMD EPYC)."]}}